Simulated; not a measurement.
{"property": "energy of a planar fault", "host": "Ti", "host_structure": "hcp", "fault": "I2 stacking fault on (0 0 0 1)", "condition": "+3% of normal strain", "series": ["The I2 stacking fault on (0 0 0 1) in hcp Ti, by normal strain"], "definition": "The energy is the excess over the perfect crystal, for each unit of the fault's area. The strain lies along the normal, with the plane's lattice held. Every functional's energy is at r²SCAN's constant normal stress, and counts the work done against that, which is most of the strain's effect, so their agreement on it says little.", "method": "r²SCAN, with plane waves and PAW, in a periodic cell of 10 atoms with no vacuum, and one fault in its 24 Å. The stacking defines the structure, so none was searched for. The atoms and the cell relaxed along the normal, keeping the threefold symmetry. The plane waves faded out smoothly about a cutoff of 360 eV, with Gaussian smearing of 0.2 eV, and energies are taken to zero width. It was relaxed on 21×21×3 (generalised) k-points, and its energy is on 38×38×5 (generalised). The DFT code's search for lower electronic states ran on each final structure, and included magnetic ones. PBEsol, RPBE and LDA repeated it as single points on r²SCAN's structures, at 330, 330 and 330 eV. The structures were scaled by 0.989 for PBEsol, 1.011 for RPBE and 0.976 for LDA, which brings the pure host to that functional's own volume. There is no spin–orbit coupling, and no vibration or temperature. Neighbours are listed out to 3.51 Å, or to 1.22 times the nearest one's distance if that is more.", "known_errors": "Against measured intrinsic faults in eight fcc metals, three of them from compilations, the median error was 7% (11 mJ/m²) in r²SCAN, 9% in PBEsol and 21% in RPBE. Other stackings weren't checked, nor any hcp metal but Co. Cells half as long again moved 14 faults' energies by 1.2 mJ/m² (0.5%) on average, and at most by 9 (2.5%). A metal's expansion is an estimate, corrected by the finer mesh's stress and a guessed stiffness, and can differ by 0.05 Å from its relaxed structure's. The effect of strain or of carriers hasn't been checked against measurements.", "fault_energy_mJ_per_m2": {"r2SCAN": 295, "PBEsol": 291, "RPBE": 255, "LDA": 308}, "agreement": "The methods agree on the sign. They span 53, or 18% of their mean size.", "at_the_fault_r2SCAN": {"energy_for_each_cell_of_the_plane_meV": 137.5, "area_of_that_cell_ang2": 7.46, "on_the_coarser_mesh_mJ_per_m2": 295, "expansion_along_the_normal_ang": 0.08, "layers_by_cubic_or_hexagonal_stacking": "hhhhcchhhh", "nearest_inequivalent_atoms": [{"element": "Ti", "height_ang": -3.61, "stacking": "hexagonal", "neighbours_ang": "6 Ti at 2.936, 6 Ti at 2.945"}, {"element": "Ti", "height_ang": -1.21, "stacking": "cubic", "neighbours_ang": "6 Ti at 2.936, 6 Ti at 2.946"}]}, "perfect_crystal_r2SCAN": {"space_group": "P6_3/mmc (194)", "unstrained_cell_to_which_the_indices_refer": {"a_ang": 2.936, "b_ang": 2.936, "c_ang": 4.639, "alpha": 90.0, "beta": 90.0, "gamma": 120.0}, "bulk_modulus_at_fixed_shape_and_sites_GPa": 117, "stress_xx_yy_zz_GPa_tension_positive": [2.1, 2.1, 5.6], "atoms": [{"element": "Ti", "neighbours_ang": "6 Ti at 2.929, 6 Ti at 2.936"}]}, "structure_r2SCAN": {"space_group": "R-3m (166)", "cell_ang": [[2.936, 0.0, 0.0], [1.468, 2.543, 0.0], [-1.468, -0.848, 23.974]], "atoms_ang": ["Ti 0.000 0.000 -0.043", "Ti 2.936 1.695 2.350", "Ti 0.000 0.000 4.731", "Ti 2.936 1.695 7.137", "Ti 0.000 0.000 9.545", "Ti 1.468 0.848 11.956", "Ti 2.936 1.695 14.364", "Ti 1.468 0.848 16.770", "Ti 2.936 1.695 19.150", "Ti 1.468 0.848 21.544"]}, "run_times": ["r²SCAN relaxation of the perfect crystal, in the DFT code (2 atoms): 17 s on 8 vCPUs (AMD EPYC).", "r²SCAN relaxation of a fault, with single points of it and of the perfect crystal, in the DFT code (10 atoms): 531 s on 16 vCPUs (Intel Xeon).", "PBEsol search for the perfect crystal's volume, in the DFT code (2 atoms): 5 s on 8 vCPUs (AMD EPYC).", "PBEsol single points on r²SCAN's structures, in the DFT code (10 atoms): 94 s on 16 vCPUs (Intel Xeon).", "RPBE search for the perfect crystal's volume, in the DFT code (2 atoms): 7 s on 8 vCPUs (AMD EPYC).", "RPBE single points on r²SCAN's structures, in the DFT code (10 atoms): 101 s on 16 vCPUs (Intel Xeon 6975P-C).", "LDA search for the perfect crystal's volume, in the DFT code (2 atoms): 5 s on 8 vCPUs (AMD EPYC).", "LDA single points on r²SCAN's structures, in the DFT code (10 atoms): 85 s on 16 vCPUs (Intel Xeon)."]}